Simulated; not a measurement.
{"material": "amorphous SiO₂/largely crystalline HfO₂ with an oxide layer of 50% Ca and 50% Sm", "family": "dipole layers between amorphous silica and largely crystalline hafnia", "design": {"dopant": "Sm", "codopant": "Ca", "share": 50}, "added_cations_1e14_per_cm2": {"Ca": 3.63, "Sm": 3.63}, "method": "Learned potentials made this structure. NEP89 quenched the two films, and PET-MAD relaxed them, and then, with every mass set to 25 u, melted the middle of the stack at 5000 K, held it at 3200 K for 4.5 ps, cooled it to 1400 K in 9 ps and then to 100 K, and relaxed it. r²SCAN in our DFT code at 500 eV (PAW, Γ point, dipole correction) then relaxed it for up to 12 steps, towards 0.12 eV/Å. Atoms tagged 0 stayed where the potentials put them, and those tagged 2 moved as one body. The undoped stacks' and crystalline oxides' values were calculated beforehand in our DFT code, with the same PAW files. A threshold shift is the vacuum step of a blank, which is the same stack with a layer of HfO₂, less this stack's. The learned potential is poor for open 4f shells, so it melted Y in place of Sm, and only the DFT relaxation tells the two apart. There Sm is trivalent, with its 4f electrons held in the core, so their levels are left out of the gap.", "check_against_measurements": "This method missed its check: for six elements, differences between mean shifts were 0.32 V off, where 0.25 was allowed and predicting no change gives 0.44. That supports a large change's direction, and not its size. The other quantities are unchecked. No measured shift was compared for Ca. No measured shift was compared for Sm.", "limits": "There is no silicon channel, gate metal or fixed charge, and the layer was put at the interface by hand. The potentials have no explicit long-range electrostatics. PET-MAD's energies favour large dipoles more than r²SCAN's do, so it probably exaggerates differences between layers. The slab's free faces can set its gap. The melt's height is fixed by an assumed volume for each oxide, which the added thickness mostly repeats.", "note": "This is one small glass. Its step scatters from glass to glass by 0.6 to 1.2 V, depending on the layer, so only the mean of many is a prediction. A state's shares are as our DFT code divides it among the atoms, and another division would give other shares.", "caution": "Some of these results are doubtful; see the notes after them.", "zero_of_the_shifts": "The blank only adds HfO₂ to HfO₂, which should shift nothing, yet its vacuum step lies 0.26 ± 0.05 V from that of the stack with no layer, for an unknown cause. So the zero of these shifts is unsure by about that much, and those from the blank were mostly more negative than the measured ones.", "threshold_shift_of_all_cells_V": {"mean": -0.645, "standard_error": 0.078, "cells": 128, "mean_from_the_stack_with_no_layer": -0.38}, "r2SCAN": {"vacuum_step_hafnia_less_silica_eV": -1.385, "slab_gap_eV": 3.663, "highest_filled_state_shares": {"O": 0.94, "Si": 0.04, "Hf": 0.0, "Sm": 0.0, "Ca": 0.02}, "lowest_empty_state_shares": {"O": 0.47, "Si": 0.01, "Hf": 0.5, "Sm": 0.01, "Ca": 0.01}, "threshold_shift_V": -0.116, "largest_force_left_eV_per_angstrom": 0.044, "dopants": {"Ca": {"effective_coordination_number": 4.59, "oxygen_bond_angstrom": 2.313, "share_of_its_oxygens_on_Si": 0.81, "share_of_its_oxygens_on_Hf": 0.25}, "Sm": {"effective_coordination_number": 5.64, "oxygen_bond_angstrom": 2.317, "share_of_its_oxygens_on_Si": 0.36, "share_of_its_oxygens_on_Hf": 0.73}}, "Si_O_Si_bridges": 40, "oxygens_on_one_Si": 16, "O_O_bonds": 0}, "structure_from_the_learned_potentials": {"cell_angstrom": [10.5, 10.5, 29.0], "elements": "O Si O O O O Si O O O Si O O O Si O O Si O Si O Si O O O Si O Si Si O Si Si O O O O Si O O O O O Si O O O O O Si Si Si Si O O O O O O O O Si O O Si Si Si O O Si O Si O O Hf O Hf Hf Hf Hf O Hf O Hf Hf O O Hf O Hf O Hf O Hf O O Hf O O O Hf O Hf O O O O O O O O O O Hf O O O O O O O O O O O Hf Hf Hf O Hf O O Hf O O O O Hf O Hf O Hf O O O Sm O O O Ca Sm O Ca O Ca O Sm Ca O Sm O O O", "tags": "010100001001101001000101011101000010001111011110110101011011111010010011112211221221121212112222111112212221122121222111122212211112121112222121111111111111111111", "positions_angstrom": [[2.121, 7.28, 5.264], [6.691, 9.188, 9.841], [10.264, 1.556, 7.999], [6.252, 4.095, 13.068], [2.691, 8.242, 7.753], [8.355, 8.876, 6.818], [4.831, 10.38, 6.147], [0.05, 10.174, 6.038], [8.094, 10.204, 12.74], [6.27, 8.581, 8.386], [0.687, 0.964, 6.775], [2.974, 8.858, 11.355], [1.247, 2.165, 9.98], [10.127, 7.461, 5.635], [1.395, 8.565, 11.193], [0.096, 8.623, 8.05], [5.405, 4.219, 6.413], [5.393, 5.07, 10.185], [1.073, 3.748, 7.603], [0.381, 2.865, 8.758], [3.674, 9.359, 5.569], [9.664, 4.575, 10.966], [3.021, 3.514, 5.74], [7.676, 8.237, 10.698], [0.8, 4.905, 5.28], [7.04, 3.42, 11.867], [7.539, 6.919, 12.999], [10.054, 3.249, 16.485], [0.868, 6.426, 5.847], [6.496, 3.864, 10.394], [1.425, 3.586, 6.028], [3.498, 0.993, 8.37], [4.831, 1.484, 5.673], [4.603, 10.494, 7.74], [7.486, 0.092, 9.98], [6.742, 6.724, 6.656], [9.913, 8.779, 6.588], [4.023, 2.496, 7.972], [3.507, 0.677, 9.975], [1.986, 7.55, 14.924], [0.782, 10.025, 10.786], [8.657, 3.8, 12.021], [6.857, 8.356, 6.9], [3.964, 4.746, 10.738], [0.948, 9.735, 20.163], [9.818, 3.833, 9.511], [6.115, 6.313, 10.958], [1.055, 6.288, 7.466], [0.762, 8.343, 14.222], [7.61, 6.767, 11.393], [1.317, 7.613, 8.356], [8.801, 7.58, 16.16], [0.813, 2.128, 5.625], [0.756, 8.036, 12.598], [2.126, 0.716, 7.517], [4.025, 0.338, 12.627], [1.236, 1.631, 12.459], [6.137, 9.443, 5.904], [6.974, 1.809, 11.892], [1.283, 7.488, 9.975], [3.95, 10.139, 11.179], [0.582, 4.636, 11.715], [0.87, 9.943, 14.464], [5.452, 5.758, 7.027], [8.024, 0.663, 11.439], [3.242, 7.932, 6.235], [4.287, 6.706, 6.42], [5.377, 9.415, 10.82], [4.372, 2.923, 6.429], [5.309, 5.519, 8.633], [0.556, 1.099, 11.1], [8.885, 5.99, 10.753], [0.706, 1.949, 20.157], [7.689, 5.757, 18.25], [2.547, 3.356, 21.715], [4.298, 4.771, 22.201], [4.422, 5.616, 18.431], [6.0, 8.176, 19.704], [4.297, 10.018, 22.215], [6.052, 5.883, 21.921], [4.047, 0.227, 17.658], [9.546, 3.353, 21.719], [0.797, 4.768, 22.201], [2.613, 8.32, 19.546], [2.67, 3.294, 14.158], [2.547, 0.631, 21.919], [7.88, 0.064, 17.901], [4.296, 8.644, 23.686], [6.818, 2.706, 17.213], [7.794, 3.395, 23.674], [0.986, 0.597, 18.679], [2.958, 7.002, 17.748], [9.548, 2.102, 23.303], [2.547, 8.604, 21.731], [4.294, 3.399, 23.672], [0.798, 10.016, 22.215], [5.577, 3.2, 15.756], [4.259, 7.063, 19.962], [8.679, 3.889, 17.243], [9.542, 3.096, 19.58], [7.93, 1.314, 16.295], [7.799, 4.768, 22.204], [0.797, 6.202, 23.732], [7.497, 9.659, 19.71], [4.298, 0.96, 23.732], [6.045, 3.358, 21.717], [6.045, 8.606, 21.732], [9.815, 10.112, 18.122], [8.161, 1.833, 18.933], [0.798, 0.958, 23.733], [0.8, 3.397, 23.672], [0.44, 4.572, 16.113], [2.548, 7.349, 23.31], [4.348, 5.546, 16.024], [7.803, 6.202, 23.735], [9.547, 0.625, 21.924], [6.05, 0.631, 21.921], [7.778, 7.112, 19.733], [5.878, 1.026, 17.882], [4.032, 4.449, 20.045], [4.427, 9.309, 16.334], [9.549, 5.881, 21.917], [9.546, 8.602, 21.73], [4.298, 6.204, 23.73], [3.636, 3.537, 15.878], [7.796, 10.016, 22.217], [6.048, 2.106, 23.302], [8.257, 4.618, 19.871], [2.418, 3.256, 19.64], [2.867, 4.203, 17.756], [10.028, 2.402, 15.118], [2.548, 2.107, 23.301], [3.326, 1.51, 16.147], [2.546, 5.883, 21.916], [7.759, 6.335, 16.0], [0.984, 7.187, 19.537], [3.776, 7.542, 15.768], [7.798, 0.957, 23.736], [9.549, 7.349, 23.31], [0.798, 8.644, 23.686], [6.049, 7.352, 23.312], [4.448, 9.628, 19.576], [7.793, 8.643, 23.688], [5.953, 6.991, 18.019], [9.642, 8.331, 19.548], [0.195, 2.42, 17.747], [8.072, 9.009, 16.423], [2.901, 1.536, 18.81], [6.253, 8.887, 13.064], [2.512, 0.94, 14.112], [2.262, 9.644, 17.983], [9.156, 0.315, 14.697], [6.13, 4.443, 18.13], [2.568, 3.503, 11.588], [9.878, 7.789, 14.94], [1.068, 5.829, 17.836], [0.376, 4.001, 13.83], [9.472, 1.326, 11.104], [6.265, 5.683, 14.449], [5.037, 7.465, 14.265], [9.524, 6.998, 17.571], [0.766, 4.491, 19.68]]}, "structure_after_r2SCAN": {"cell_angstrom": [10.5, 10.5, 29.0], "elements": "O Si O O O O Si O O O Si O O O Si O O Si O Si O Si O O O Si O Si Si O Si Si O O O O Si O O O O O Si O O O O O Si Si Si Si O O O O O O O O Si O O Si Si Si O O Si O Si O O Hf O Hf Hf Hf Hf O Hf O Hf Hf O O Hf O Hf O Hf O Hf O O Hf O O O Hf O Hf O O O O O O O O O O Hf O O O O O O O O O O O Hf Hf Hf O Hf O O Hf O O O O Hf O Hf O Hf O O O Sm O O O Ca Sm O Ca O Ca O Sm Ca O Sm O O O", "tags": "010100001001101001000101011101000010001111011110110101011011111010010011112211221221121212112222111112212221122121222111122212211112121112222121111111111111111111", "positions_angstrom": [[2.121, 7.28, 5.264], [6.8, 9.197, 9.777], [10.264, 1.556, 7.999], [6.433, 4.061, 12.891], [2.691, 8.242, 7.753], [8.355, 8.876, 6.818], [4.831, 10.38, 6.147], [0.05, 10.174, 6.038], [8.167, 10.213, 12.576], [6.27, 8.581, 8.386], [0.687, 0.964, 6.775], [3.053, 8.873, 11.328], [1.321, 2.159, 9.912], [10.127, 7.461, 5.635], [1.484, 8.555, 11.129], [0.096, 8.623, 8.05], [5.405, 4.219, 6.413], [5.572, 5.093, 10.166], [1.073, 3.748, 7.603], [0.381, 2.865, 8.758], [3.674, 9.359, 5.569], [9.79, 4.628, 10.903], [3.021, 3.514, 5.74], [7.891, 8.256, 10.478], [0.8, 4.905, 5.28], [7.242, 3.418, 11.708], [7.526, 7.197, 12.924], [9.998, 3.272, 16.188], [0.868, 6.426, 5.847], [6.758, 3.95, 10.244], [1.425, 3.586, 6.028], [3.498, 0.993, 8.37], [4.831, 1.484, 5.673], [4.603, 10.494, 7.74], [7.562, 0.12, 9.827], [6.742, 6.724, 6.656], [9.913, 8.779, 6.588], [4.023, 2.496, 7.972], [3.567, 0.673, 9.976], [1.779, 7.388, 14.932], [0.865, 9.99, 10.67], [8.859, 3.751, 11.955], [6.857, 8.356, 6.9], [4.226, 4.699, 10.86], [0.862, 9.82, 19.855], [9.826, 3.865, 9.458], [6.264, 6.366, 10.905], [1.055, 6.288, 7.466], [0.707, 8.29, 14.099], [7.725, 6.907, 11.353], [1.317, 7.613, 8.356], [8.63, 7.632, 15.855], [0.813, 2.128, 5.625], [0.822, 7.991, 12.499], [2.126, 0.716, 7.517], [4.285, 0.28, 12.568], [1.345, 1.553, 12.372], [6.137, 9.443, 5.904], [7.085, 1.822, 11.696], [1.353, 7.448, 9.956], [4.085, 10.105, 11.122], [0.755, 4.634, 11.539], [0.926, 9.864, 14.363], [5.452, 5.758, 7.027], [8.124, 0.664, 11.278], [3.242, 7.932, 6.235], [4.287, 6.706, 6.42], [5.507, 9.381, 10.78], [4.372, 2.923, 6.429], [5.309, 5.519, 8.633], [0.658, 1.059, 11.011], [9.011, 6.043, 10.853], [0.616, 2.03, 19.892], [7.582, 5.818, 17.944], [2.46, 3.451, 21.409], [4.21, 4.865, 21.894], [4.353, 5.714, 18.152], [5.925, 8.248, 19.413], [4.21, 10.112, 21.908], [5.964, 5.977, 21.614], [3.954, 0.365, 17.426], [9.459, 3.447, 21.413], [0.71, 4.862, 21.894], [2.547, 8.42, 19.256], [2.721, 3.318, 13.879], [2.46, 0.725, 21.612], [7.793, 0.18, 17.593], [4.209, 8.738, 23.38], [6.742, 2.788, 16.837], [7.706, 3.49, 23.367], [0.901, 0.701, 18.398], [2.99, 7.203, 17.484], [9.461, 2.196, 22.996], [2.459, 8.699, 21.424], [4.206, 3.493, 23.365], [0.711, 10.11, 21.908], [5.491, 3.343, 15.423], [4.2, 7.15, 19.706], [8.598, 3.94, 16.85], [9.485, 3.2, 19.296], [7.769, 1.338, 15.925], [7.712, 4.863, 21.898], [0.709, 6.297, 23.425], [7.419, 9.741, 19.386], [4.21, 1.054, 23.425], [5.957, 3.452, 21.41], [5.957, 8.7, 21.425], [9.748, 10.234, 17.723], [8.117, 1.937, 18.568], [0.71, 1.053, 23.426], [0.713, 3.491, 23.365], [0.381, 4.545, 15.692], [2.46, 7.444, 23.004], [4.229, 5.698, 15.764], [7.715, 6.296, 23.428], [9.46, 0.72, 21.617], [5.962, 0.725, 21.614], [7.645, 7.147, 19.456], [5.805, 1.118, 17.567], [3.945, 4.539, 19.752], [4.046, 9.673, 15.752], [9.461, 5.975, 21.61], [9.458, 8.696, 21.423], [4.21, 6.298, 23.424], [3.562, 3.694, 15.596], [7.708, 10.11, 21.91], [5.96, 2.201, 22.995], [8.164, 4.684, 19.55], [2.308, 3.381, 19.336], [2.78, 4.351, 17.483], [10.021, 2.266, 14.941], [2.461, 2.201, 22.994], [3.236, 1.751, 16.065], [2.459, 5.977, 21.609], [7.613, 6.379, 15.722], [0.961, 7.261, 19.169], [3.663, 7.709, 15.51], [7.71, 1.051, 23.43], [9.462, 7.443, 23.004], [0.71, 8.738, 23.38], [5.962, 7.446, 23.006], [4.38, 9.71, 19.232], [7.705, 8.737, 23.381], [5.862, 7.11, 17.695], [9.552, 8.401, 19.209], [0.168, 2.558, 17.503], [7.894, 9.058, 16.109], [2.834, 1.619, 18.604], [6.205, 9.188, 13.164], [2.7, 0.792, 14.09], [2.18, 9.762, 17.694], [9.2, 0.23, 14.544], [6.031, 4.518, 17.812], [2.722, 3.446, 11.469], [9.737, 7.872, 14.684], [1.036, 5.997, 17.324], [0.407, 3.695, 13.513], [9.581, 1.312, 10.973], [6.108, 5.765, 14.137], [4.834, 7.632, 13.97], [9.38, 7.06, 17.244], [0.655, 4.595, 19.375]]}, "notes_on_the_results": {"known_limit": "Where our DFT code holds a lanthanide's 4f shell in the core, it uses pslibrary's PAW files with an added f projector. That projector was set by agreement with VASP, so a repeat in VASP isn't wholly independent. "}, "run_times": ["melt and quench of 2 cells with the learned potential PET-MAD, 64 runs (162 atoms): 2,143 to 5,808 s each on 4 vCPUs (AMD EPYC, Intel Xeon).", "r²SCAN relaxation in our DFT code, 128 runs (162 atoms): 126 to 911 s each on 16 vCPUs (AMD EPYC, Intel Xeon).", "HSE06 single point in our DFT code, 4 runs (162 atoms): 661 to 1,191 s each on 16 vCPUs (AMD EPYC, Intel Xeon)."]}